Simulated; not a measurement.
{"formula": "CoGaRhO4", "space_group": "P4_122", "property": "phonon spectrum", "method": {"name": "harmonic phonons by finite displacements in r²SCAN+U", "program": "The DFT code for the forces and phonopy 4.13 for the interpolation, with our own scripts for the force constants and sums", "known_error": "In our tests of r²SCAN on magnetic insulators, mostly with a U, the highest optical frequency at Γ, without any longitudinal shift, was typically 1% from the measured one and at worst 35% (17 crystals), and the entropy, which lacks the spins' part, up to 22% too low (4)."}, "notes": ["The force constants are from frozen waves at 6 distinct wavevectors, on a superlattice that is at least 11 Å across.", "The LO–TO splitting is from Born charges and ε∞ found by perturbation theory with PBEsol+U, on the crystal as relaxed in PBEsol+U, with a U of 3.32 eV on Co, so the longitudinal modes and the highest frequency are less sure than the rest.", "The sums over the modes are given whether or not the crystal survives to each temperature, and leave out anharmonicity, thermal expansion and the spins' part.", "An instability between the calculated wavevectors could be missed, as could a weak one to a uniform strain.", "The Debye temperature is that of a Debye spectrum with the same mean frequency, and can lie far from the usual one, which rests on the sound waves.", "The dispersion's lines are in the reciprocal axes of the conventional cell, and run from Γ up to the wave that doubles the primitive cell. A point with * is interpolated, which is least sure for the lowest branches, and can make a real mode imaginary. At ζ = 0 the longitudinal modes have their shift for that direction.", "The remaining notes are on the crystal's structure and ground state.", "In our tests on oxides, the gap in r²SCAN with a U missed measured ones by 0.5 eV on average, and was about as often too wide as too narrow.", "r²SCAN+U can choose the wrong magnetic order, or give one to a crystal that really has none."], "values": {"has_imaginary_modes": false, "highest_frequency_cm-1": 662, "optical_frequencies_at_gamma_cm-1": [121, 128, 129, 129, 159, 159, 161, 173, 180, 180, 180, 183, 189, 189, 189, 192, 192, 209, 209, 220, 220, 224, 224, 244, 245, 258, 260, 292, 292, 294, 309, 309, 357, 366, 366, 374, 375, 388, 426, 426, 438, 439, 445, 459, 459, 461, 465, 465, 466, 493, 493, 499, 499, 504, 510, 510, 512, 522, 524, 524, 527, 539, 548, 548, 550, 554, 558, 563, 573, 573, 576, 580, 581, 581, 583, 617, 617, 639, 639, 651, 658], "frequencies_at_zone_boundary_cm-1": {"Z": [71, 71, 72, 72, 123, 123, 148, 148, 153, 153, 171, 171, 178, 178, 185, 185, 190, 190, 193, 193, 201, 201, 205, 205, 234, 234, 247, 247, 284, 284, 289, 289, 292, 292, 338, 338, 353, 353, 390, 390, 406, 406, 441, 441, 446, 446, 456, 456, 469, 469, 480, 480, 482, 482, 495, 495, 498, 498, 514, 514, 524, 524, 532, 532, 546, 546, 552, 552, 566, 566, 570, 570, 573, 573, 585, 585, 591, 591, 638, 638, 643, 643, 653, 653], "X": [84, 88, 97, 105, 136, 142, 142, 147, 151, 165, 173, 173, 175, 177, 178, 184, 189, 190, 191, 194, 197, 203, 221, 227, 233, 235, 261, 262, 267, 273, 283, 284, 284, 292, 325, 332, 365, 366, 394, 399, 405, 423, 427, 431, 431, 442, 450, 451, 458, 460, 475, 476, 485, 485, 494, 499, 504, 511, 513, 520, 530, 532, 536, 537, 540, 546, 548, 549, 554, 562, 564, 566, 573, 575, 579, 580, 596, 603, 638, 639, 640, 642, 650, 660], "R": [90, 90, 93, 93, 127, 127, 129, 129, 152, 152, 174, 174, 180, 180, 185, 185, 205, 205, 209, 209, 211, 211, 218, 218, 242, 242, 246, 246, 250, 250, 281, 281, 294, 294, 339, 339, 376, 376, 386, 386, 406, 406, 430, 430, 437, 437, 448, 448, 459, 459, 468, 468, 487, 487, 499, 499, 505, 505, 517, 517, 535, 535, 537, 537, 544, 544, 547, 547, 562, 562, 566, 566, 573, 573, 580, 580, 597, 597, 630, 630, 645, 645, 662, 662], "M": [119, 122, 124, 125, 125, 128, 128, 134, 173, 175, 177, 177, 181, 185, 185, 187, 201, 201, 202, 222, 222, 222, 224, 226, 227, 228, 237, 237, 252, 263, 263, 269, 302, 307, 307, 322, 379, 394, 397, 397, 409, 409, 417, 417, 433, 443, 443, 462, 462, 462, 468, 471, 476, 497, 497, 503, 503, 505, 515, 518, 541, 543, 543, 543, 546, 548, 550, 551, 551, 554, 559, 559, 562, 573, 573, 585, 613, 617, 618, 618, 640, 640, 644, 646], "A": [127, 127, 129, 129, 136, 136, 142, 142, 156, 156, 164, 164, 176, 176, 179, 179, 187, 187, 205, 205, 231, 231, 240, 240, 244, 244, 246, 246, 257, 257, 260, 260, 301, 301, 308, 308, 383, 383, 389, 389, 412, 412, 430, 430, 435, 435, 450, 450, 453, 453, 469, 469, 490, 490, 502, 502, 513, 513, 522, 522, 538, 538, 540, 540, 544, 544, 554, 554, 555, 555, 560, 560, 570, 570, 572, 572, 612, 612, 623, 623, 643, 643, 644, 644]}, "dispersion_cm-1": {"(ζ, 0, 0)": {"ζ = 0": [0, 0, 0, 121, 128, 129, 129, 159, 159, 161, 173, 180, 180, 180, 183, 189, 189, 190, 192, 196, 209, 211, 220, 224, 224, 224, 244, 245, 258, 260, 292, 294, 298, 309, 315, 357, 367, 367, 374, 375, 388, 426, 433, 438, 439, 445, 459, 460, 461, 465, 466, 474, 493, 499, 499, 504, 510, 510, 512, 522, 524, 524, 527, 527, 539, 548, 549, 550, 554, 558, 563, 573, 573, 576, 580, 581, 583, 616, 617, 631, 639, 644, 651, 658], "ζ = 1/4*": [42, 51, 94, 119, 126, 135, 138, 153, 155, 159, 166, 172, 179, 182, 183, 184, 187, 189, 193, 194, 201, 209, 223, 228, 231, 239, 246, 252, 257, 262, 290, 292, 301, 305, 305, 350, 363, 365, 388, 392, 393, 429, 429, 431, 433, 448, 449, 455, 458, 462, 473, 479, 488, 491, 493, 499, 503, 509, 517, 518, 527, 530, 530, 537, 543, 545, 550, 551, 556, 557, 562, 572, 573, 578, 579, 580, 585, 612, 630, 636, 637, 647, 647, 659], "ζ = 1/2": [84, 88, 97, 105, 136, 142, 142, 147, 151, 165, 173, 173, 175, 177, 178, 184, 189, 190, 191, 194, 197, 203, 221, 227, 233, 235, 261, 262, 267, 273, 283, 284, 284, 292, 325, 332, 365, 366, 394, 399, 405, 423, 427, 431, 431, 442, 450, 451, 458, 460, 475, 476, 485, 485, 494, 499, 504, 511, 513, 520, 530, 532, 536, 537, 540, 546, 548, 549, 554, 562, 564, 566, 573, 575, 579, 580, 596, 603, 638, 639, 640, 642, 650, 660]}, "(ζ, ζ, 0)": {"ζ = 0": [0, 0, 0, 121, 128, 129, 129, 159, 159, 161, 173, 180, 180, 180, 183, 189, 189, 190, 192, 196, 209, 211, 220, 224, 224, 224, 244, 245, 258, 260, 292, 294, 298, 309, 315, 357, 367, 367, 374, 375, 388, 426, 433, 438, 439, 445, 459, 460, 461, 465, 466, 474, 493, 499, 499, 504, 510, 510, 512, 522, 524, 524, 527, 527, 539, 548, 549, 550, 554, 558, 563, 573, 573, 576, 580, 581, 583, 616, 617, 631, 639, 644, 651, 658], "ζ = 1/4*": [71, 73, 124, 129, 133, 133, 135, 146, 153, 165, 165, 173, 174, 178, 182, 185, 187, 193, 196, 198, 200, 204, 227, 239, 241, 241, 244, 246, 248, 259, 285, 291, 298, 300, 312, 344, 367, 369, 392, 399, 402, 419, 426, 429, 436, 447, 450, 453, 460, 460, 468, 475, 484, 488, 494, 497, 501, 514, 514, 519, 525, 530, 537, 545, 545, 547, 548, 554, 556, 556, 560, 567, 572, 572, 580, 583, 591, 620, 623, 633, 640, 642, 646, 656], "ζ = 1/2": [119, 122, 124, 125, 125, 128, 128, 134, 173, 175, 177, 177, 181, 185, 185, 187, 201, 201, 202, 222, 222, 222, 224, 226, 227, 228, 237, 237, 252, 263, 263, 269, 302, 307, 307, 322, 379, 394, 397, 397, 409, 409, 417, 417, 433, 443, 443, 462, 462, 462, 468, 471, 476, 497, 497, 503, 503, 505, 515, 518, 541, 543, 543, 543, 546, 548, 550, 551, 551, 554, 559, 559, 562, 573, 573, 585, 613, 617, 618, 618, 640, 640, 644, 646]}, "(0, 0, ζ)": {"ζ = 0": [0, 0, 0, 121, 128, 129, 129, 159, 159, 161, 175, 180, 180, 183, 184, 189, 189, 189, 192, 192, 209, 209, 220, 220, 224, 233, 244, 245, 258, 260, 292, 292, 296, 309, 309, 357, 367, 367, 375, 379, 388, 426, 426, 439, 445, 453, 459, 459, 465, 465, 466, 477, 493, 493, 499, 499, 504, 510, 510, 521, 522, 524, 524, 527, 548, 548, 550, 554, 558, 561, 563, 573, 573, 576, 580, 581, 581, 617, 617, 626, 639, 639, 651, 658], "ζ = 1/4*": [36, 36, 64, 101, 104, 140, 144, 155, 159, 165, 174, 176, 179, 179, 185, 186, 187, 191, 191, 191, 195, 197, 219, 219, 223, 241, 242, 243, 271, 273, 282, 292, 303, 304, 316, 352, 354, 362, 383, 388, 392, 417, 436, 442, 444, 449, 454, 459, 466, 466, 478, 479, 485, 489, 496, 497, 503, 507, 508, 519, 522, 526, 526, 536, 541, 547, 549, 556, 562, 565, 566, 570, 573, 577, 580, 581, 585, 604, 631, 631, 638, 646, 649, 657], "ζ = 1/2": [71, 71, 72, 72, 123, 123, 148, 148, 153, 153, 171, 171, 178, 178, 185, 185, 190, 190, 193, 193, 201, 201, 205, 205, 234, 234, 247, 247, 284, 284, 289, 289, 292, 292, 338, 338, 353, 353, 390, 390, 406, 406, 441, 441, 446, 446, 456, 456, 469, 469, 480, 480, 482, 482, 495, 495, 498, 498, 514, 514, 524, 524, 532, 532, 546, 546, 552, 552, 566, 566, 570, 570, 573, 573, 585, 585, 591, 591, 638, 638, 643, 643, 653, 653]}}, "density_of_states": {"bin_width_cm-1": 40, "percent_of_modes": [0, 1, 3, 7, 12, 7, 6, 4, 2, 4, 6, 8, 9, 11, 9, 4, 4]}, "mean_frequency_cm-1": 382, "mean_frequency_by_element_cm-1": {"Co": 208, "Ga": 235, "Rh": 267, "O": 490}, "debye_temperature_of_the_mean_frequency_K": 732, "widest_gap_cm-1": 0, "zero_point_energy_meV_per_atom": 71.0, "vibrational_free_energy_meV_per_atom": {"50 K": 71, "100 K": 70, "200 K": 63, "298 K": 49, "600 K": -28, "1000 K": -186}, "vibrational_entropy_J_per_K_mol_atoms": {"50 K": 0.7, "100 K": 3.3, "200 K": 10.2, "298 K": 16.7, "600 K": 31.5, "1000 K": 43.6}, "isochoric_heat_capacity_J_per_K_mol_atoms": {"50 K": 1.8, "100 K": 6.3, "200 K": 14.1, "298 K": 18.5, "600 K": 23.0, "1000 K": 24.2}, "isochoric_specific_heat_at_298_K_J_per_g_K": 0.439, "mean_on_site_force_constant_N_per_m": {"Co": 177, "Ga": 271, "Rh": 551, "O": 240}, "rms_displacement_along_one_axis_at_298_K_Å": {"Co": 0.068, "Ga": 0.062, "Rh": 0.052, "O": 0.067}, "rms_displacement_along_one_axis_at_0_K_Å": {"Co": 0.04, "Ga": 0.035, "Rh": 0.029, "O": 0.05}, "rms_displacement_by_axis_at_298_K_Å": {"Co": {"c": 0.069, "perpendicular to c": 0.068}, "Ga": {"c": 0.063, "perpendicular to c": 0.062}, "Rh": {"c": 0.052, "perpendicular to c": 0.052}, "O": {"c": 0.067, "perpendicular to c": 0.067}}}, "structure": {"cell": {"a": 5.971, "c": 8.431}, "sites": [["Co", "4c", 0.2536, 0.2536, 0.375], ["Ga", "4a", 0, 0.2431, 0], ["Rh", "4b", 0.5, 0.2429, 0], ["O", "8d", 0.0161, 0.2428, 0.7636], ["O", "8d", 0.2432, 0.4702, 0.9917]], "relaxed_in": "r²SCAN+U (U = 2.3 eV on Co)", "starting_structure": "a calculated one from the Open Quantum Materials Database"}, "ground_state": {"method": "r²SCAN+U", "program": "dft", "energy_above_hull_meV_per_atom": 0, "magnetic_order": "antiferromagnetic"}, "notes_on_the_results": {"notes": ["The optical frequencies at Γ are without the shift of the longitudinal modes, which takes none above the highest.", "The zone's boundary is listed only where a wave doubles the cell. The softest mode there has 32% of its kinetic energy on Rh, 25% on Ga, 23% on Co and 20% on O, and moves the atoms mostly perpendicular to c.", "The spectrum has no gap wider than 6 cm⁻¹.", "The forces are those of its calculated antiferromagnetic order at 0 K."]}, "run_times": {"this_property": ["r²SCAN+U single point, 101 runs (spin-polarised): from 54 s (28 atoms, 128 k-points) to 8.1 min (56 atoms, 64 k-points) on 16 vCPUs, summing to 5.2 h.", "PBEsol+U single point, 2 runs (28 atoms, 36 k-points, spin-polarised): 23 to 28 s each on 4 vCPUs (Intel Xeon).", "PBEsol+U single point (28 atoms, 150 k-points, spin-polarised): 21 s on 16 vCPUs (Intel Xeon).", "PBEsol+U search for the lowest filling of the orbitals (28 atoms, 8 k-points, spin-polarised, light settings): 73 s on 4 vCPUs (Intel Xeon).", "PBEsol+U relaxation (28 atoms, 36 k-points, spin-polarised, 6 steps): 21 s on 16 vCPUs (Intel Xeon).", "PBEsol+U single point with band energies, 3 runs (28 atoms, 150 k-points, spin-polarised): from 46 s (bands at 30 k-points) to 1.8 min (bands at 109 k-points) on 16 vCPUs (Intel Xeon), summing to 3.4 min.", "PBEsol+U DFPT permittivity and Born charges with their ground state (28 atoms, 72 k-points, further k-points of its own for the field's response, spin-polarised): 4.6 min on 16 vCPUs (Intel Xeon).", "phonopy, phonon spectrum and thermal properties from given force constants (28 atoms): 3 s on 4 vCPUs (AMD EPYC).", "phonopy, phonon density of states from given force constants (28 atoms): 2 s on 4 vCPUs (AMD EPYC).", "phonopy, phonon dispersion from given force constants (28 atoms): 1 s on 4 vCPUs (AMD EPYC).", "Together these used 85 vCPU-hours."]}}